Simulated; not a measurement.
{"formula": "MoO2Cl2·H2O", "space_group": "Pmn2_1", "property": "lattice thermal conductivity", "of": {"temperature_K": 300}, "method": {"name": "the phonons' Boltzmann equation with three-phonon, four-phonon and isotope scattering, and wave-like tunnelling between branches, on forces from r²SCAN+rVV10", "program": "The DFT code, phono3py 4.13 and FourPhonon 1.3, with our own scripts for the force constants", "known_error": "In our tests near 300 K, some in PBEsol, crystals that were too anharmonic for this method or had imaginary modes came out at 0.3 to 4 times the measured value."}, "notes": ["The crystal is taken as perfectly ordered, and any mixing of its elements on one kind of site, as in a solid solution, would usually lower the conductivity, and greatly if their masses differ widely.", "An element's sites are numbered in the order in which the structure lists them.", "Wavevectors q are in the reciprocal axes of the conventional cell.", "The remaining notes are on the crystal's structure and ground state.", "The gap in r²SCAN+rVV10 is typically 20 to 30% too narrow, by our tests."], "caution": "Some of these results are doubtful; see the notes after them.", "structure": {"cell": {"a": 9.088, "b": 3.864, "c": 6.831}, "sites": [["Mo", "2a", 0, 0.1929, 0], ["O", "2a", 0, 0.2403, 0.2435], ["O", "2a", 0, 0.2476, 0.6676], ["O", "2a", 0, 0.7458, 0.9695], ["H", "4b", 0.0858, 0.3271, 0.5963], ["Cl", "4b", 0.2504, 0.2696, 0.9376]], "relaxed_in": "r²SCAN+rVV10", "starting_structure": "a calculated one from the Materials Project"}, "values": {"conductivity_W_per_m_K": null}, "ground_state": {"method": "r²SCAN+rVV10", "program": "dft", "energy_above_hull_meV_per_atom": 0, "magnetic_order": "none"}, "notes_on_the_results": {"notes": ["The conductivity isn't settled, since at 300 K the calculated widths of its phonons are on average 93.1% of their frequencies, counting none as over 100%, and we trust this perturbation theory only up to 8%. Without four-phonon scattering, whose calculated rates are unsure once they are so high, the mean width would be 13.6%. The fitted force constants give no imaginary phonon.", "Much of the heat would pass by tunnelling between modes, which this method overestimates in a crystal of weakly bound layers, chains or molecules. The solution itself came to 1.30 W/(m K), as a mean over directions. That and the figures below may be far off, and count as no values. In our tests, crystals that were too anharmonic mostly came out at 0.4 to 0.9 times their measured conductivities, but CuI at 4 times. The force constants were fitted to the forces in 86 randomly displaced supercells, with Born charges found by perturbation theory with r²SCAN.", "By direction, the solution came to 2.05 W/(m K) along a, 0.71 along b and 1.13 along c. The lowest isn't settled, since much of it is tunnelling between modes, which this method overestimates across weakly bound layers or chains. The middle principal value, 1.13, may be too high, since 95% of it is tunnelling between modes, which this method overestimates across weakly bound chains or molecules.", "The heat capacity is 1.97 MJ/(m³ K). In displacements as large as classical thermal motion's, the cubic forces are 18% of the harmonic ones. The strongest bonds set that figure, which says little of a loosely held atom. Over all the modes, most of which carry little heat, the phonons' widths are on average 93.1% of their frequencies, and would be 13.6% without four-phonon scattering. Four-phonon collisions make 85% of the scattering of those that carry the heat.", "Half of the heat is carried by phonons below 42 cm⁻¹, and nine tenths below 845, in a spectrum that reaches 3733 and whose widest gap runs from 1614 to 3638. Half is carried by free paths of over 0.97 nm, in modes that hold 0.63% of the heat capacity. Half is carried by phonons that are faster than 3.2 km/s, and half by those that live longer than 0.26 ps. These medians follow whichever modes still carry the heat, so more scattering can raise them.", "By frequency, in steps of 100 cm⁻¹ from zero, the shares of the heat are 70, 4, 0, 0, 0, 0, 0, 4 and 18%, with 3% above 900. By branch, counted from the lowest at each wavevector, the first 6 carry 13, 19, 28, 3, 1 and 1%, and the other 42 together 35%.", "These are the 8 modes with the largest shares of the heat on this mesh of 455 wavevectors, each with its number of equivalent wavevectors, its frequency, speed and lifetime, and their joint share: branch 3 at q = (0, 0, 1/7), ×2, 26 cm⁻¹, 3.5 km/s, 3.6 ps, 6.6%; branch 3 at q = (0, 1/13, 0), ×2, 35 cm⁻¹, 5.6 km/s, 1.2 ps, 5.4%; branch 3 at q = (0, 1/13, 1/7), ×4, 39 cm⁻¹, 4.8 km/s, 0.88 ps, 5.1%; branch 40 at q = (1/5, 1/13, 0), ×4, 839 cm⁻¹, 15 km/s, 0.26 ps, 3.0%; branch 2 at q = (0, 0, 1/7), ×2, 16 cm⁻¹, 2.2 km/s, 4.2 ps, 2.9%; branch 3 at q = (1/5, 1/13, 0), ×4, 41 cm⁻¹, 4.9 km/s, 0.41 ps, 2.5%; branch 2 at q = (1/5, 1/13, 1/7), ×8, 30 cm⁻¹, 2.5 km/s, 0.67 ps, 1.8%; branch 1 at q = (0, 1/13, 0), ×2, 14 cm⁻¹, 2.0 km/s, 3.2 ps, 1.8%. The modes nearest Γ also stand for the longer waves that the mesh misses, so their shares, and those of the lowest frequencies, depend on the mesh. The four-phonon rates are sampled at random, so the lifetime and share of a mode that is scattered mostly that way can be far off.", "It would be 68% higher without four-phonon scattering, the same with one isotope of each element, and the same by relaxation times, which treat every collision as resisting the flow. Tunnelling between modes gives 93% of it, or 1.2 W/(m K), which is left out of the shares of the heat above. In grains of 100 nm, whose walls scatter every phonon, it is 1.29 W/(m K), or 99% as much. That includes 1.2 W/(m K) of tunnelling, which was calculated again with the walls' scattering added to the modes' widths. Of the heat in those grains, tunnelling aside, half is carried below 44 cm⁻¹ and nine tenths below 846, and the lowest three branches carry 59%. Tunnelling isn't calculated again for the mean values without four-phonon scattering and with one isotope of each element, but is held at 1.2 W/(m K).", "By the fitted force constants, the lowest optical mode at Γ is 59 cm⁻¹, moving the atoms mostly along b, with 52% of its kinetic energy on Mo, 26% on Cl and 21% on O; and the lowest mode of the waves that double the cell, at q = (1/2, 1/2, 1/2), is 10 cm⁻¹, with 76% of its kinetic energy on O (29% on O2 and 25% on O3) and 11% on Mo. Under 40 cm⁻¹ the fit can be off by tens of cm⁻¹, and can hide a weak instability. A mode can be low because its atoms are heavy, so these shares needn't show which atom is held most loosely.", "At 300 K its phonons are strongly damped. Heat then also shifts their frequencies, which is left out, and can change the value by a third or more. The widths and the four-phonon share may be too high, and the conductivity too low, since the crystal has stiff bonds, with phonons up to 3733 cm⁻¹, and where such bonds swing, as in a molecular ion, this method can overstate four-phonon scattering. Hydrogen's zero-point motion is large, and its effect on the force constants is left out. In our test, r²SCAN gave LiH 1.5 times its measured conductivity, and NaH 3 times a pressed pellet's.", "In its harmonic spectrum, by frozen waves, a mode at Γ or on the zone's boundary is too soft, beside the calculation's noise, to be sure of its frequency or that it's real."]}, "run_times": {"this_property": ["Drawing of randomly displaced supercells: 2 s on 4 vCPUs (AMD EPYC).", "r²SCAN+rVV10 single point, 90 runs: from 6 s (64 atoms, 4 k-points) to 15 s (80 atoms, 8 k-points) on 16 vCPUs, summing to 14 min.", "r²SCAN DFPT permittivity and Born charges with their ground state (16 atoms, 60 k-points, further k-points of its own for the field's response): 16 s on 16 vCPUs (AMD EPYC).", "phono3py and FourPhonon, phonon Boltzmann transport with three-phonon scattering and randomly sampled four-phonon processes, after a fit of force constants to given forces (16 atoms, 455 three-phonon q-points): 2.5 min on 16 vCPUs (AMD EPYC).", "Together these used 4.5 vCPU-hours."]}}